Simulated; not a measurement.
{"formula": "NaN2HO6", "space_group": "C2/c", "property": "Bader charges", "method": {"name": "r²SCAN, with Bader's analysis of the density", "program": "our DFT code", "known_error": "In our tests on over 100 crystals, our DFT code's and VASP's mean charges of an element differed by 0.01 e in the median, and by about 0.3 e at most, in perchlorates, where our DFT code's match a calculation with all the electrons."}, "notes": ["Sites are numbered by element in the order of the structure's list, and are given only where an element's atoms differ by 0.05 e or more.", "A Bader charge is not an oxidation state: in a salt it's usually smaller, and in an alloy it also counts how the atoms share the space.", "Our own script averages the atoms' charges, and gives any maximum of the density on a bond between two like atoms of a non-metal or metalloid to those atoms.", "The remaining notes are on the crystal's structure and ground state.", "The gap in r²SCAN is typically 20 to 30% too narrow, by our tests."], "structure": {"cell": {"a": 10.496, "b": 7.831, "c": 7.132, "beta": 129.5}, "sites": [["Na", "4e", 0, 0.1776, 0.25], ["N", "8f", 0.2212, 0.4449, 0.8627], ["H", "4e", 0, 0.6556, 0.25], ["O", "8f", 0.1095, 0.3274, 0.7375], ["O", "8f", 0.1415, 0.0803, 0.0757], ["O", "8f", 0.1872, 0.4238, 0.418]], "relaxed_in": "r²SCAN", "starting_structure": "a calculated one from the Alexandria database"}, "values": {"mean_charges_e": {"Na": 0.93, "N": 0.91, "H": 0.66, "O": -0.57}, "charges_of_unlike_sites_e": {"O1": -0.63, "O2": -0.52, "O3": -0.55}, "mean_basin_volumes_Å3": {"Na": 9.3, "N": 5.8, "H": 1.2, "O": 15.2}}, "ground_state": {"method": "r²SCAN", "program": "our DFT code", "energy_above_hull_meV_per_atom": 25, "magnetic_order": "none"}, "run_times": {"this_property": ["Our DFT code, r²SCAN single point with Bader charges (20 atoms, 180 k-points): 9 s on 16 vCPUs (Intel Xeon)."]}}